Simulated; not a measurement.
{"fragment": "Ti(C2H4)CpCl2", "formula": "TiC7H9Cl2", "abbreviations": {"Cp": "cyclopentadienyl, C5H5"}, "face": "γ-TiAl(110)", "about": "Part of a network of reactions for the thermal atomic layer deposition of TiAl on itself. The slab was cut from the crystal at rev-vdW-DF2's lattice (a = 2.808, c = 4.064 Å), and is 8.4 Å thick, with its lowest 57% of atoms held and Al outermost. Its indices are those of the usual four-atom cell, whose a is √2 times that one. In rev-vdW-DF2 it had the lowest surface energy, by only 1 to 3%, of 8 endings of 5 low-index faces that aren't polar, each in its smallest cell, at chemical potentials midway between those of the film's equilibria with its two neighbouring solids. In rev-vdW-DF2's tests of this slab with Cl, CO and an adatom, a finer k-mesh than the energies' moved an energy of adsorption by up to 0.02 eV (1.3%), a wider cell (where the site was the same) by 0.02 eV (1.4%), and more held layers by 0.09 eV (6.0%), where the percentages are of those energies' mean size. The film is taken to be this form of the crystal, though it may grow in another, or be amorphous. The clean slab has no moment in rev-vdW-DF2, but r²SCAN+rVV10 has a magnetic state that is 5 meV an atom lower, which isn't used.", "method": "Plane-wave PAW DFT. rev-vdW-DF2 made the structures and vibrations, from starts that learned potentials proposed, and r²SCAN+rVV10, optB88-vdW and RPBE are single points on those structures. optB88-vdW is close kin to rev-vdW-DF2, so their agreement shows little, and RPBE has no dispersion, so it binds large fragments too weakly. A star marks what is adsorbed. Each fragment is alone in its cell on a clean face, where a film that grows is crowded and rough. Energies are electronic, with no zero-point energy unless they say so. The slab is Al64Ti48, with its lowest 64 atoms held, in a cell of 1.83 nm² by 27.5 Å, with a dipole correction. Its k-mesh is 2×2 shifted for structures and 2×2 shifted for energies, which are extrapolated from a Gaussian smearing of 0.2 eV. Each energy had a search for lower electronic states. rev-vdW-DF2's also tested for a magnet, and the other methods have spin only where it found one. Free molecules and solids were relaxed in rev-vdW-DF2 too, in cells and meshes of their own, and each method has one cutoff for them and the slab. Atoms count as bonded within 1.22 times the sum of their covalent radii plus 0.1 Å, and hollows of different stacking aren't told apart. Wavenumbers are with the slab held still, so by the reduced mass the stretch of a bond to one of its atoms is too low, by up to about half where that atom is much the lighter.", "search": "The learned potential PET-MAD relaxed 112 starts, which were made by docking it at random sites. It then tried 96 changes to the lowest. Another learned potential relaxed 144 more starts. DFT relaxed 4 of the proposed structures.", "known_errors": ["Against 9 binding energies of H, O and small molecules on Ru, Rh and Ir, derived from measurements, the mean absolute error was 0.33 eV (29% of the mean size) in rev-vdW-DF2, 0.49 (43%) in r²SCAN+rVV10, 0.33 (29%) in optB88-vdW and 0.29 (25%) in RPBE. In rev-vdW-DF2, all of them were too strong. RPBE's error is mostly that of NH₃ and two alkanes, which it binds too weakly or not at all. In rev-vdW-DF2, 7 differences between them of over 0.2 eV (0.61 on average) were 25% off, and 100% had the right sign. So rev-vdW-DF2 missed our pass mark (0.2 eV and 25%, with differences under 50% off and 85% right in sign). Trends between faces are barely tested. No measured case had a halogen, a precursor or a large ligand, or was on Mo or a compound.", "In all 26 whole reactions that were checked against tabulated enthalpies (of metal halides, carbonyls and RuO₄), all four methods put the way from the gaseous precursor to the film too far uphill, by a mean 1.6 to 1.9 eV a molecule (47% to 57% of the mean size). Their spread doesn't show this error, and how it's shared among the steps is unknown.", "A random 75 early fragments were searched again, about three times as hard and from another seed. In rev-vdW-DF2 that found a state over 0.1 eV lower (3% of a mean formation energy) in 6 of them, by at most 0.8 eV. The larger ones among them had had about 50 to 65 starts on PET-MAD, where later ones have 112."], "first_starts_that_became_something_else_on_PET-MAD": {"Ti(C2H4)CpCl* + Cl*": 14, "Ti(CH2CH)CpCl2* + H*": 2, "Ti(C2H4)(Cp)* + 2 Cl*": 1, "Ti(C2H4)Cl2* + (Cp)*": 1, "others": 3}, "formation_energy_eV": {"reaction": "Ti(solid) + 7 CH4(g) + 2 HCl(g) → Ti(C2H4)CpCl2* + 10.5 H2(g)", "rev-vdW-DF2": 3.28, "r²SCAN+rVV10": 3.88, "optB88-vdW": 3.01, "RPBE": 5.94, "range": "2.93 eV, 73% of their mean size (0.87 eV without RPBE)", "signs": "agree"}, "in_rev-vdW-DF2": {"bonded": "Ti to 4 Al and 1 Ti; C to 1 Al (×3); Cl to 1 Al (×2)", "bonds_to_the_slab_Å": {"Ti1–Al(s)": [2.69, 2.92, 3.05, 3.09], "Ti1–Ti(s)": [2.85], "C5–Al(s)": [2.29], "C12–Al(s)": [2.44], "C16–Al(s)": [2.36], "Cl18–Al(s)": [2.28], "Cl19–Al(s)": [2.3]}, "own_bonds_Å": {"Ti1–C2": 2.18, "Ti1–C5": 2.31, "C2–C5": 1.46, "Ti1–C10": 2.67, "C8–C10": 1.4, "C10–C12": 1.44, "C12–C14": 1.41, "C8–C16": 1.43, "C14–C16": 1.43, "Ti1–Cl18": 2.54, "Ti1–Cl19": 2.51}, "bader_charge_e": -1.78, "bader_charges_e": {"Ti1": 1.29, "C2": -0.26, "C5": -0.58, "C8": -0.04, "C10": -0.2, "C12": -0.26, "C14": -0.1, "C16": -0.33, "Cl18": -0.79, "Cl19": -0.79}, "work_function_eV": {"clean": 4.27, "with_it": 4.38}, "d_band_centre_of_the_bonded_atoms_when_clean_eV": 1.13, "largest_move_of_a_slab_atom_Å": 0.22, "poses_and_their_eV_above_it_on_the_structures_mesh": [["Ti to 4 Al and 1 Ti; C to 1 Al (×3); Cl to 1 Al (×2)", 0.0], ["C to 1 Al; Cl to 1 Al (×2)", 0.04], ["Cl to 1 Al (×2)", 0.1], ["Ti to 1 Al; C to 1 Al; Cl to 1 Al (×2)", 0.13]], "structure_Å": "Ti1 0.00 0.00 1.65; C2 0.23 -1.10 3.51; H3 -0.66 -1.10 4.16; H4 1.15 -0.88 4.05; C5 0.31 -2.14 2.48; H6 1.30 -2.59 2.38; H7 -0.48 -2.91 2.53; C8 -1.99 2.80 2.82; H9 -2.89 2.22 3.01; C10 -0.68 2.31 2.81; H11 -0.37 1.36 3.30; C12 0.21 3.40 2.49; H13 1.30 3.38 2.56; C14 -0.58 4.56 2.36; H15 -0.20 5.56 2.16; C16 -1.95 4.19 2.52; H17 -2.77 4.89 2.67; Cl18 -2.40 -0.47 2.32; Cl19 2.28 0.75 2.37; Ti(s) 0.03 0.20 -1.20; Al(s) -2.35 -0.65 0.05; Al(s) 0.14 2.71 0.15; Al(s) 0.00 -2.28 0.21; Al(s) 2.40 1.08 0.10; Al(s) -2.22 4.29 0.18"}, "run_times": ["a search for a fragment's poses with the learned potential PET-MAD (131 atoms): 1,283 s on 16 vCPUs (AMD EPYC).", "relaxations with a learned potential, and not DFT (131 atoms): 33 s on one shared H100.", "rev-vdW-DF2 relaxation of a slab, 5 runs (112 to 131 atoms): 58 to 2,197 s each on 16 vCPUs (AMD EPYC, Intel Xeon).", "rev-vdW-DF2 single point on a slab, with a search for lower electronic states, 4 runs (112 to 131 atoms): 32 to 2,399 s each on 16 vCPUs (AMD EPYC, Intel Xeon).", "r²SCAN+rVV10 single point on a slab, with a search for lower electronic states, 2 runs (112 to 131 atoms): 96 to 177 s each on 16 vCPUs (AMD EPYC).", "optB88-vdW single point on a slab, with a search for lower electronic states, 2 runs (112 to 131 atoms): 53 to 77 s each on 16 vCPUs (AMD EPYC).", "RPBE single point on a slab, with a search for lower electronic states, 2 runs (112 to 131 atoms): 35 to 54 s each on 16 vCPUs (AMD EPYC, Intel Xeon).", "rev-vdW-DF2 force constants of an adsorbate by finite differences in the DFT code, 4 runs (131 atoms): 823 to 3,570 s each on 16 vCPUs (AMD EPYC, Intel Xeon)."]}